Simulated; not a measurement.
{"formula": "MgTiI4", "space_group": "P2/m", "property": "magnetocrystalline anisotropy and orbital moments", "method": {"name": "r²SCAN with spin–orbit coupling, in the projected form, by second variation", "program": "dft", "known_error": "Our tests hardly cover such a crystal, and so don't give its error. r²SCAN has no unique form for spins that can tilt. On 60 random magnets with small cells, in the DFT code but with older PAW data and coarser k-meshes, the spin–orbit part in its multicollinear form, which we trust less, differed from the projected form's by a median of 21%, and had the other sign for 6. In the projected form, second variation came within 10% of self-consistent runs for 56 of the 58 of those that had both."}, "notes": ["Spin–orbit coupling is added to the collinear state by second variation. In r²SCAN the spin moments within atomic spheres are Ti ±1.65 μB. This calculation leaves out the U, so its moments and gap differ from the ground state's. Without spin–orbit coupling, and on a rough k-mesh, the gap is about 1.0 eV.", "The anisotropy is for 0 K, and includes the dipolar energy. We haven't tested the orbital moments against measurements.", "The remaining notes are on the crystal's structure and ground state.", "In our tests on five chlorides and bromides, the gap in r²SCAN with a U was up to 1.5 eV too narrow.", "r²SCAN+U+rVV10 can choose the wrong magnetic order, or give one to a crystal that really has none."], "caution": "Some of these results are doubtful; see the notes after them.", "values": {"anisotropy_constant_MJ_per_m3": 0.055, "anisotropy_energy_meV_per_magnetic_atom": 0.072, "easy_axis": "[1 0 −0.21]", "hard_axis": "[102]", "direction_is_clear_of_the_known_error": null, "orbital_moments_μB": {"spins along [1 0 −0.21]": {"Ti": -0.009}, "spins along b": {"Ti": -0.014}}}, "structure": {"cell": {"a": 7.263, "b": 4.169, "c": 7.269, "beta": 109.46}, "sites": [["Mg", "1a", 0, 0, 0], ["Ti", "1e", 0.5, 0.5, 0], ["I", "2m", 0.2497, 0, 0.758], ["I", "2n", 0.2463, 0.5, 0.2415]], "relaxed_in": "r²SCAN+U+rVV10 (U = 1.4 eV on Ti)", "starting_structure": "a calculated one from the Open Quantum Materials Database"}, "ground_state": {"method": "r²SCAN+U+rVV10", "program": "dft", "energy_above_hull_meV_per_atom": 0, "magnetic_order": "antiferromagnetic"}, "notes_on_the_results": {"notes": ["In the calculated order, spins are opposed in all of the Ti–Ti pairs at 4.17 Å. The real crystal's pattern can be another.", "These values may be far off, even in sign, since it is an insulator whose Ti has 2 of one spin's d orbitals, and none of the other's, over 80% full.", "The easiest direction comes out as [1 0 −0.21]. Spins along b cost 0.072 meV per magnetic atom more, and along [102], the hardest, 0.154. The barrier between the first two is K = 0.055 MJ/m³. In our tests on insulators semilocal functionals have missed by as much as this K, so which direction is easiest is in some doubt.", "In meV per magnetic atom, the energy along b less that along [1 0 −0.21] is made of +0.064 from spin–orbit coupling in second variation and +0.008 from the dipolar fields between the atoms (without a sample's shape). Half the change in each element's spin–orbit energy is Mg +0.000, Ti −0.013, I +0.075. That splits what two elements cause together equally between them, and would add up to the first part if second order were exact.", "Orbital moments are means over a site's atoms, projected on orthogonalised (Löwdin) atomic orbitals, in second variation, and positive where parallel to the atom's spin.", "The dipolar part is summed over the spin density of the run without spin–orbit coupling. It leaves out each atom's field on itself, taking an atom to be all the points that lie nearest to it.", "In its projected form, r²SCAN sees the spin density only along the direction that is being tested, so a tilt of the spins away from that direction has no exchange field.", "The finest k-mesh has 240 points, with a smearing of 0.05 eV. The directions are compared by their free energies at that smearing. The PAW data and the cutoff, of 429 eV, are the defaults of the DFT code."]}, "run_times": {"this_property": ["r²SCAN single point (12 atoms, 30 k-points, spin-polarised): 38 s on 4 vCPUs (Intel Xeon).", "NumPy and SciPy, dipolar sum over the spin density: 15 s on 4 vCPUs (Intel Xeon).", "r²SCAN single point with force-theorem magnetic anisotropy, continued from the converged state, 2 runs (12 atoms, 30 k-points, spin-polarised): 1.9 min and 5.0 min (240-point k-mesh for the non-self-consistent bands) on 4 vCPUs (Intel Xeon).", "Together these used 31 vCPU-minutes."]}}